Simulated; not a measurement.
{"formula": "Sr2GeP2", "space_group": "P2_1/c", "property": "dielectric response", "method": {"name": "r²SCAN perturbation theory for the field, and r²SCAN+rVV10 finite displacements for the vibrations, at 0 K", "program": "dft", "known_error": "In our tests against measurements, in r²SCAN, electronic permittivities of main-group and closed-shell compounds were typically 4% too high (65 crystals), and static ones under 20 were 4% off (85, mostly measured at room temperature)."}, "notes": ["In our tests on crystals that have gaps under 1.5 eV and no Pb or Bi, the electronic permittivity was up to 40% off.", "The indices and the reflectance, at normal incidence, hold well below the gap and above the vibrations, and the polarisability is by Clausius and Mossotti's relation. A single permittivity is a mean over directions, and the single index and the reflectance follow from the mean electronic permittivity. The principal indices are listed lowest first, and the birefringence is their spread.", "Tensors have x along a and y in the plane of a and b, and a Born tensor is that of the atom at its site's listed position, with a row for each direction of the field. An element's sites are numbered in the structure's order.", "The listed frequencies are harmonic, at Γ and transverse, with each degenerate set given once. Stability away from Γ wasn't calculated."], "caution": "Some of these results are doubtful; see the notes after them.", "values": {"static_permittivity": 15.8, "electronic_permittivity": 9.34, "ionic_permittivity": 6.49, "refractive_index": 3.06, "principal_refractive_indices": [2.971, 3.047, 3.149], "birefringence": 0.178, "reflectance_below_the_gap": 0.257, "electronic_polarisability_Å3_per_formula_unit": 22.6, "static_permittivity_tensor": [[16.9, 0, 0.4], [0, 14.5, 0], [0.4, 0, 16.0]], "electronic_permittivity_tensor": [[9.35, 0, -0.19], [0, 8.83, 0], [-0.19, 0, 9.85]], "born_charges_e": [{"site": "Sr1", "mean": 2.85, "tensor": [[3.75, -0.35, 0.6], [-0.08, 2.32, 0.02], [0.48, 0.66, 2.49]]}, {"site": "Sr2", "mean": 1.57, "tensor": [[0.65, -0.02, -0.39], [-0.05, 2.2, 0.1], [-0.08, -0.18, 1.86]]}, {"site": "Ge", "mean": 1.09, "tensor": [[1.07, 0.48, -0.13], [-0.27, 0.37, -1.28], [-0.29, -0.85, 1.84]]}, {"site": "P1", "mean": -2.71, "tensor": [[-3.0, 0.78, 0.47], [0.29, -2.44, -0.32], [0.23, -0.16, -2.7]]}, {"site": "P2", "mean": -2.81, "tensor": [[-2.47, 0.06, -0.55], [0.08, -2.46, 1.01], [-0.33, 0.27, -3.49]]}], "infrared_active_frequencies_cm-1": [74, 77, 80, 87, 94, 98, 100, 107, 114, 129, 130, 136, 149, 158, 165, 167, 173, 175, 185, 193, 196, 230, 236, 336, 338, 374, 381], "permittivity_that_each_adds": [0.05, 0.0, 0.01, 0.23, 0.14, 0.13, 0.01, 0.0, 0.0, 0.06, 0.36, 0.24, 0.56, 1.32, 0.14, 0.01, 0.77, 0.03, 0.45, 0.68, 0.02, 0.28, 0.15, 0.0, 0.27, 0.16, 0.42], "other_optical_frequencies_cm-1": [72, 72, 86, 95, 95, 98, 103, 108, 120, 124, 125, 133, 138, 140, 148, 152, 163, 168, 176, 186, 202, 205, 242, 243, 247, 247, 360, 362, 372, 380], "highest_polar_longitudinal_frequency_cm-1": 407}, "structure": {"cell": {"a": 8.212, "b": 9.046, "c": 7.192, "beta": 105.63}, "sites": [["Sr", "4e", 0.0047, 0.1377, 0.2576], ["Sr", "4e", 0.474, 0.6636, 0.1002], ["Ge", "4e", 0.354, 0.036, 0.9777], ["P", "4e", 0.2309, 0.605, 0.6665], ["P", "4e", 0.2437, 0.1067, 0.6647]], "relaxed_in": "r²SCAN+rVV10", "starting_structure": "a guess, made by putting other elements into another crystal's structure, and relaxing or resizing it with learned potentials"}, "ground_state": {"method": "r²SCAN+rVV10", "program": "dft", "energy_above_hull_meV_per_atom": 20, "magnetic_order": "none"}, "notes_on_the_results": {"notes": ["The least direct gap is only 1.01 eV in r²SCAN+rVV10, whose gaps are usually too narrow, so the electronic permittivity and the figures that grow with it may be too large. In our tests r²SCAN's ε∞ was 7% above measurement in GaAs, but 29% in Cu₂O, whose band edge has d states.", "Of the 6.49 that the ions add to the mean permittivity, 1.32 comes from the vibration at 158 cm⁻¹ (kinetic energy 49% Sr, 26% P and 26% Ge), 0.77 from that at 173 cm⁻¹ (85% P and 13% Sr) and 0.68 from that at 193 cm⁻¹ (78% P and 15% Ge). The lowest vibration that adds 0.1 or more is at 87 cm⁻¹ (67% Sr, 22% Ge and 12% P), and adds 0.23. The polar vibrations' mean frequency, weighted by what each adds and taken over inverse squares, is 158 cm⁻¹.", "The lowest optical vibration's kinetic energy is 72% Sr and 19% Ge, and the highest one's 66% P and 33% Ge.", "The structure's symmetry forbids piezoelectricity.", "The remaining notes are on the crystal's structure and ground state.", "At its size, the gap in r²SCAN+rVV10 is typically 20 to 40% too narrow, by our tests, and can be under half the real one."]}, "run_times": {"this_property": ["r²SCAN+rVV10 finite-difference Γ-point phonons with their ground state (20 atoms, 48 k-points): 7.0 min on 16 vCPUs (Intel Xeon).", "r²SCAN DFPT permittivity and Born charges with their ground state (20 atoms, 48 k-points, further k-points of its own for the field's response): 93 s on 16 vCPUs (Intel Xeon).", "Together these used 2.3 vCPU-hours."]}}